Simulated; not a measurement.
{"formula": "Cu2ZnGeS4", "space_group": "I-4", "property": "relaxed structure and ground state", "method": {"name": "r²SCAN+D4", "program": "dft", "in_general": "The crystal is relaxed with density functional theory in a plane-wave PAW code, using r²SCAN+D4, with spin. That is r²SCAN, a meta-GGA functional, with the D4 correction for dispersion forces. DFT starts from a learned potential's guess (PET-MAD or PET-OMat) where that lies near the starting structure, and from the starting structure too where the guess goes far. A few collinear magnetic orders are tried wherever a moment survives, and the relaxation keeps the starting symmetry unless such an order lowers it. All this is at 0 K, for perfectly ordered crystals, without zero-point energy, spin–orbit coupling or a Hubbard U. D4 adds an attraction between pairs of atoms, whose strength goes by their elements, their numbers of neighbours and their estimated charges, and a term for triples. For many elements the pairs' strength can change abruptly with the number of neighbours, which put steps of up to 40 meV per atom in the energies of their measured crystals as we scaled the cells. Such steps turned up with Be, Na, Mg, K, Ca, Cr, Mn, Fe, Co, Ni, Rb, Sr, Tc, Ru, Pd, In, Sn, Cs, Ba, Eu, Re, Os, Tl and Pb, though seldom with some of them. Smaller ones, of up to about 7 meV per atom, also turned up with some of the other elements, most often Mo and W."}, "structure": {"cell": {"a": 5.285, "c": 10.483}, "sites": [["Cu", "2a", 0, 0, 0], ["Cu", "2c", 0, 0.5, 0.25], ["Zn", "2b", 0, 0, 0.5], ["Ge", "2d", 0, 0.5, 0.75], ["S", "8g", 0.2426, 0.2498, 0.873]], "relaxed_in": "r²SCAN+D4", "starting_structure": "a calculated one from the Materials Cloud three-dimensional crystals database, as copied in the data set Massive Atomic Diversity", "before_relaxation": {"space_group": "I-4", "cell": {"a": 5.267, "c": 10.484}, "sites": [["Cu", "2a", 0, 0, 0], ["Cu", "2c", 0, 0.5, 0.25], ["Zn", "2b", 0, 0, 0.5], ["Ge", "2d", 0, 0.5, 0.75], ["S", "8g", 0.2442, 0.2461, 0.8736]]}}, "values": {"volume_Å3_per_atom": 18.3, "density_g_per_cm3": 4.46, "formation_energy_eV_per_atom": -0.571, "band_gap_eV": 1.07, "least_direct_gap_eV": 1.07, "magnetic_order": "none"}, "notes_on_the_results": {"notes": ["Relaxed Cu₂ZnGeS₄: space group I-4, 8 atoms in the primitive cell, 18.30 Å³ per atom, 4.46 g/cm³", "Neighbours: Cu1 has 4 S at 2.27 Å [CuS₄ tetrahedron]. Cu2 has 4 S at 2.29 Å [CuS₄ tetrahedron]. Zn has 4 S at 2.32 Å [ZnS₄ tetrahedron]. Ge has 4 S at 2.25 Å [GeS₄ tetrahedron]. S has 1 Ge at 2.25 Å, 2 Cu at 2.27 and 2.29 Å and 1 Zn at 2.32 Å. The shortest Cu–Cu distance is 3.72 Å, Cu–Zn 3.72 Å, Cu–Ge 3.72 Å and Zn–Ge 3.72 Å.", "Formation energy: −0.571 eV per atom, from fcc Cu (space group Fm-3m), hcp Zn (space group P6_3/mmc), Ge (space group Fd-3m) and orthorhombic S₈ (space group Fddd).", "Magnetism: no moments survive from a start with parallel spins.", "Band gap (r²SCAN+D4): 1.07 eV, direct, at Γ."]}, "run_times": {"this_calculation": ["r²SCAN+D4 single point, 2 runs (8 atoms): 7 s (75 k-points, spin-polarised) and 9 s (245 k-points) on 4 vCPUs (AMD EPYC).", "r²SCAN+D4 relaxation (8 atoms, 75 k-points, 5 steps): 9 s on 4 vCPUs (AMD EPYC).", "r²SCAN+D4 single point with band energies, 2 runs (8 atoms, 75 k-points): 5 s (bands at 3 k-points) and 12 s (bands at 80 k-points) on 4 vCPUs (AMD EPYC).", "Together these used 2.8 vCPU-minutes."]}}